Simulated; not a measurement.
{"formula": "Hf2TiIrAu2Al3", "space_group": "Amm2", "property": "plasma frequency and Fermi velocity", "method": {"name": "r²SCAN", "program": "The DFT code and BoltzTraP2 26.3.1", "known_error": "In our tests on 28 metals, its plasma frequencies missed the measured ones by 13% in the median and were mostly too high, most of all in the magnets Fe and FeSn, at 1.7 and 2.6 times the measured."}, "notes": ["BoltzTraP2 interpolated the bands from 230 irreducible k-points. The sums over the Fermi surface are at 300 K, without spin–orbit coupling. The plasma frequency is Drude's, unscreened. All electrons are taken to have one mean free path λ, which isn't calculated. Correlations that make electrons heavier are left out."], "values": {"plasma_frequency_eV": 2.71, "rms_fermi_velocity_1e5_m_per_s": 3.19, "resistivity_times_mean_free_path_1e-16_ohm_m2": 24.3, "lowest_plasma_frequency_eV": 2.02, "highest_plasma_frequency_eV": 3.7, "resistivity_times_mean_free_path_along_best_axis_1e-16_ohm_m2": 12.6, "resistivity_times_mean_free_path_along_worst_axis_1e-16_ohm_m2": 47.1}, "structure": {"cell": {"a": 4.076, "b": 11.442, "c": 6.685}, "sites": [["Hf", "4d", 0, 0.2046, 0], ["Ti", "2a", 0, 0, 0.3908], ["Ir", "2a", 0, 0, 0.7851], ["Au", "4e", 0.5, 0.163, 0.2954], ["Al", "2b", 0.5, 0, 0.0337], ["Al", "4e", 0.5, 0.1209, 0.6714]], "relaxed_in": "r²SCAN", "starting_structure": "a calculated one from the Open Quantum Materials Database"}, "ground_state": {"method": "r²SCAN", "program": "dft", "energy_above_hull_meV_per_atom": 11, "magnetic_order": "none"}, "notes_on_the_results": {"notes": ["The plasma frequency is 3.70 eV along a, 2.09 along c and 2.02 along b, with a root mean square of 2.71. On their own k-mesh, these sums have 0.48 states per eV and atom at the Fermi level.", "The resistivity times λ is 12.6 × 10⁻¹⁶ Ω m² along a, 44.4 along c and 47.1 along b, with a harmonic mean of 24.3."]}, "run_times": {"this_property": ["r²SCAN single point with band energies (9 atoms, 288 k-points, bands at 92 k-points): 26 s on 4 vCPUs (AMD EPYC).", "r²SCAN single point with band energies, 2 runs (9 atoms, 288 k-points): 16 s (bands at 230 k-points) and 27 s (bands at 320 k-points) on 16 vCPUs (AMD EPYC).", "BoltzTraP2, band interpolation and Boltzmann transport, 2 runs (9 atoms, 5 bands): 4 s (92 irreducible k-points) and 5 s (230 irreducible k-points) on 4 vCPUs (AMD EPYC).", "Together these used 14 vCPU-minutes."]}}